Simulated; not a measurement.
{"formula": "Ca11Si4O18S", "space_group": "I4/mmm", "property": "relaxed structure and formation energy", "method": {"name": "r²SCAN", "program": "dft", "known_error": "On oxides and halides in our tests, it missed measured formation enthalpies by 0.07 eV per atom and volumes by 1% on average. Its competing phases and elements may have used one too. Put on one zero, their energies agreed within 0.13 meV per atom in nine of ten, but about one magnetic run in fifty ended in another state."}, "notes": ["The hull is built from a list of measured and predicted phases of these elements, in the same method. Most of those were relaxed by a learned potential and then loosely by DFT, which in a few left the potential's cell as it was.", "A label such as Ca1 counts that element's sites, in the structure's order.", "Our list of phases has no other structure of this formula, so none was compared.", "The gap in r²SCAN is typically 20 to 30% too narrow, by our tests."], "caution": "Some of these results are doubtful; see the notes after them.", "structure": {"cell": {"a": 10.425, "c": 8.829}, "sites": [["Ca", "2a", 0, 0, 0], ["Ca", "4c", 0, 0.5, 0], ["Ca", "16n", 0, 0.2492, 0.3011], ["Si", "8h", 0.2107, 0.2107, 0], ["O", "4d", 0, 0.5, 0.25], ["O", "16l", 0.1813, 0.3642, 0], ["O", "16m", 0.1446, 0.1446, 0.149], ["S", "2b", 0, 0, 0.5]], "relaxed_in": "r²SCAN", "before_relaxation": {"source": "a measured one from the Crystallography Open Database", "space_group": "I-4m2", "cell": {"a": 10.461, "c": 8.813}, "sites": [["Ca", "2a", 0, 0, 0], ["Ca", "4f", 0, 0.5, 0.0032], ["Ca", "8i", 0.2437, 0, 0.696], ["Ca", "8i", 0.2583, 0, 0.2911], ["Si", "8g", 0.2116, 0.2116, 0], ["O", "2c", 0, 0.5, 0.25], ["O", "2d", 0, 0.5, 0.75], ["O", "16j", 0.1352, 0.3205, 0.5062], ["O", "16j", 0.1446, 0.1457, 0.8523], ["S", "2b", 0, 0, 0.5]]}}, "values": {"formation_energy_eV_per_atom": -3.243, "energy_above_hull_meV_per_atom": 21, "cohesive_energy_eV_per_atom": 6.06, "band_gap_eV": 4.18, "gap_is_direct": false, "least_direct_gap_eV": 4.21, "density_g_per_cm3": 3.02, "volume_Å3_per_atom": 14.11, "magnetic_order": "none", "dimensions_of_bonding": 3, "is_polar": false, "nearest_neighbours_Å": {"Si–O": 1.63, "Ca–O": 2.21, "Ca–S": 3.14}, "neighbours": {"Ca1": "8 O at 2.51 Å [CaO₈ cube]", "Ca2": "6 O (2 at 2.21 and 4 at 2.36 Å) [CaO₆ octahedron, angles 74 to 106°]", "Ca3": "5 O (2 at 2.29, 2 at 2.37 and 1 at 2.65 Å), 1 S at 3.14 Å and 1 Ca at 3.15 Å [CaO₅S octahedron, uneven bonds, angles 73 to 112°]", "Si": "4 O (2 at 1.63 and 2 at 1.64 Å) [SiO₄ tetrahedron]", "O1": "6 Ca (2 at 2.21 and 4 at 2.65 Å, the nearest two 180° apart)", "O2 and O3": "1 Si at 1.63 to 1.64 Å and 3 Ca at 2.29 to 2.51 Å", "S": "8 Ca at 3.14 Å"}, "shortest_distances_of_other_pairs_Å": {"Ca–Si": 3.11}, "lowest_mixture_of_other_formulas": [{"formula": "Ca2SiO4", "space_group": "Pnma", "share_of_atoms": 0.824, "formation_energy_eV_per_atom": -3.327, "structure_is_from": "the Materials Project"}, {"formula": "CaO", "space_group": "Fm-3m", "share_of_atoms": 0.118, "formation_energy_eV_per_atom": -3.219, "structure_is_from": "the Materials Project"}, {"formula": "CaS", "space_group": "Fm-3m", "share_of_atoms": 0.059, "formation_energy_eV_per_atom": -2.461, "structure_is_from": "the Materials Project"}], "energy_above_that_mixture_meV_per_atom": 21}, "measured": ["Measured at an unlisted temperature, in space group I-4m2: a = 10.461 Å and c = 8.813 Å (Acta Crystallographica B, 1981; COD 9011220). The relaxed volume is 0.5% smaller. The relaxed crystal is more symmetric than the measured one: its cell's shape differs by strains of up to 0.3%, and its atoms are displaced by up to 0.13 Å.", "Measured on Ca11O2(SiO4)4S (jasmundite, I-4m2): density 3.03 g/cm³ (natural mineral, minor Al, Fe, Mg).", "Measured on Ca11O2(SiO4)4S (jasmundite, I-4m2): density 3.01 g/cm³ (X-ray density).", "Measured on Ca11Si4SO18 (I-4m2): volume 14.18 Å³/atom (diffraction)."], "notes_on_the_results": {"notes": ["A learned potential took the relaxation's first steps, and DFT finished it. Its relaxation looked for no distortion of lower symmetry, except any that an order of spins or orbitals brings. A separate calculation of its harmonic phonons, in the same method, gave an imaginary mode. That may mean that the crystal would distort at 0 K. These values are for the structure as given.", "The crystal's relaxation began in space group I-4m2 with 34 atoms in the primitive cell, and ended within 0.03 Å of the higher symmetry of space group I4/mmm.", "Through its 8 O, Ca1 shares edges with 8 Ca and 4 Si. Through its 6 O, Ca2 shares faces with 4 Ca, and corners with 6 Ca (Ca–O–Ca 100 to 180°) and 4 Si. Through its 5 O and 1 S, Ca3 shares faces with 2 Ca, edges with 3 Ca, and corners with 8 Ca (Ca–O/S–Ca 92 to 180°) and 4 Si. Through its 4 O, Si shares an edge with 1 Ca, and corners with 10 Ca.", "The formation energy is relative to fcc Ca, diamond Si, O₂ molecules and orthorhombic S₈.", "The relaxed crystal is itself among the listed phases, one from the Materials Project, and the Materials Project or the COD lists a sample in its space group.", "No moments survive from a start with parallel spins.", "The band gap is indirect, from the zone-boundary point k = (1, 0, 0) to Γ. The least direct gap lies at Γ. Here k is in the reciprocal axes of the conventional cell."]}, "run_times": {"relaxation_and_ground_state": ["The learned potential PET-MAD, first guess at the structure, which DFT may not use (34 atoms): 12 s on 4 vCPUs (Intel Xeon).", "r²SCAN single point (34 atoms, 3×3×3 k-mesh, spin-polarised): 26 s on 4 vCPUs (AMD EPYC).", "r²SCAN relaxation, 2 runs (34 atoms): 13 s (3×3×3 k-mesh, 7 steps) and 13 s (5×5×5 k-mesh, 2 steps) on 16 vCPUs (AMD EPYC).", "r²SCAN single point with band energies, 2 runs (34 atoms, 3×3×3 k-mesh): 10 s (bands at 38 k-points) and 10 s (bands at 15 k-points) on 16 vCPUs (AMD EPYC).", "Together these used 15 vCPU-minutes."]}}